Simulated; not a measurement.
{"formula": "Fe(C4H4N8)(SCN)2·2H2O", "space_group": "P-1", "property": "large polarons", "method": {"name": "r²SCAN+rVV10, by Fröhlich's model and Feynman's solution of it, from the band masses, the Born charges and the vibrations at Γ, with the response to a field in r²SCAN", "program": "dft", "known_error": "In our tests on six simple semiconductors and halides, the electrons' coupling lay within 20% of the value that follows from measurements in five (listed by Devreese, arXiv:cond-mat/0004497) and was half of it in CuCl (whose measured phonon we took from memory), and holes, edges of d or f bands and compounds of Pb, Bi or Po weren't tested."}, "notes": ["Masses are in electron masses, at the polar phonons' energy from each band edge, and α is the Fröhlich coupling. The model leaves out short-range forces, which can trap a carrier whatever its α.", "Here k is in the reciprocal vectors of the cell that is given."], "caution": "Some of these results are doubtful; see the notes after them.", "values": {"electron_frohlich_coupling": null, "electron_polaron_binding_meV": null, "electron_polaron_mass_m_e": null, "hole_frohlich_coupling": null, "hole_polaron_binding_meV": null, "hole_polaron_mass_m_e": null, "mean_longitudinal_polar_phonon_meV": 46}, "structure": {"cell": {"a": 5.861, "b": 6.671, "c": 8.668, "alpha": 84.17, "beta": 82.53, "gamma": 70.99}, "sites": [["Fe", "1a", 0, 0, 0], ["C", "2i", 0.0681, 0.7643, 0.7222], ["C", "2i", 0.2396, 0.3575, 0.2497], ["C", "2i", 0.3174, 0.1649, 0.7449], ["O", "2i", 0.3054, 0.7701, 0.041], ["N", "2i", 0.0369, 0.353, 0.3462], ["N", "2i", 0.0559, 0.5608, 0.5139], ["N", "2i", 0.0624, 0.1729, 0.1467], ["N", "2i", 0.1742, 0.1158, 0.835], ["N", "2i", 0.2575, 0.249, 0.1295], ["H", "2i", 0.2295, 0.7998, 0.6717], ["H", "2i", 0.3614, 0.4392, 0.2735], ["H", "2i", 0.3279, 0.764, 0.1518], ["H", "2i", 0.4574, 0.7881, 0.9863], ["S", "2i", 0.4784, 0.7643, 0.3735]], "relaxed_in": "r²SCAN+rVV10", "starting_structure": "a measured one from the Crystallography Open Database"}, "ground_state": {"method": "r²SCAN+rVV10", "program": "dft", "energy_above_hull_meV_per_atom": 336, "magnetic_order": "none", "kind_of_order_is_decided_in_this_method": false}, "notes_on_the_results": {"notes": ["ε∞ is 5.10 and ε₀ is 6.12, and 1/ε∞ − 1/ε₀, as a mean over directions, is 0.0344. The longitudinal polar modes that screen most lie between 17 and 166 meV. One mean stands for them only roughly.", "Electrons, at the zone-boundary point k = (0.5, 0.5, 0): the conductivity mass is 3.1, and α uses ⟨√m⟩² = 3.9. Summed over the polar modes, α is 1.33, and with a mean phonon of 46 meV the length √(ħ/2mω) is 4.6 Å. The polaron is bound by 61.9 meV, and its mass is 4.1. By direction and band, the masses run from about 1.8 to 13 or more, so one mass stands for them only roughly. So heavy a carrier, with so short a length, may really be a small polaron, which this model doesn't describe. None of these numbers for the electrons counts as a value, since in r²SCAN+rVV10 another valley at a point near k = (0.5, 0, 0.5), or a flat stretch of the band, lies within 0.05 eV of their edge, and the model leaves that out.", "Holes, at the zone-boundary point k = (0, 0, 0.5): the conductivity mass is 2.7, and α uses ⟨√m⟩² = 4.4. Summed over the polar modes, α is 1.45, and with a mean phonon of 48 meV the length √(ħ/2mω) is 4.2 Å. The polaron is bound by 70.1 meV, and its mass is 3.6. With the band's anisotropy, the coupling is taken to add to the polaron's mass as α = 1.67 would in a round band. By direction and band, the masses run from about 1.5 to 19 or more, so one mass stands for them only roughly. So heavy a carrier, with so short a length, may really be a small polaron, which this model doesn't describe. None of these numbers for the holes counts as a value, since in r²SCAN+rVV10 another valley at a point near k = (0.38, 0.53, 0.32), or a flat stretch of the band, lies within 0.05 eV of their edge, and the model leaves that out.", "With so narrow a calculated gap, ε∞ and a light band's mass can be far off, and the polarons' values with them.", "The remaining notes are on the crystal's structure and ground state.", "Its volume ends 8% smaller than in the measured structure from which it began. The calculation leaves out thermal and zero-point expansion.", "An atom of Fe has a shortest bond of 1.90 Å, against 2.11 in the starting structure. So it may have ended in a lower spin state than the real crystal's, and then the structure, moments and gap aren't the real one's.", "With one of its ions in another spin state, the crystal lies about as low, and the real one may be in that state.", "At its size, the gap in r²SCAN+rVV10 is typically 20 to 40% too narrow, by our tests, and can be under half the real one."]}, "run_times": {"this_property": ["r²SCAN+rVV10 finite-difference Γ-point phonons with their ground state (29 atoms, 140 k-points): 12 min on 16 vCPUs (AMD EPYC).", "r²SCAN DFPT permittivity and Born charges with their ground state (29 atoms, 140 k-points, further k-points of its own for the field's response): 20 s on 16 vCPUs (AMD EPYC).", "r²SCAN+rVV10 single point with band energies, 8 runs (29 atoms, 80 k-points): from 6 s (bands at 15 k-points) to 19 s (bands at 189 k-points) on 16 vCPUs, summing to 80 s.", "Together these used 3.7 vCPU-hours."]}}